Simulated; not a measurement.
{"formula": "Ti3Cu4In", "space_group": "P4/mmm", "property": "a calculation that gave no result", "of": {"calculation": "magnetocrystalline anisotropy", "settings": {"functional": "r2SCAN", "self-consistent": false}}, "method": {"name": "magnetocrystalline anisotropy, for the crystal as relaxed in r²SCAN", "program": "dft"}, "notes": ["The remaining notes are on the crystal's structure and ground state.", "r²SCAN can give a metal moments that are too large, or that the real one lacks, and can choose the wrong order."], "caution": "The crystal's structure or ground state is in some doubt; see the notes after the results.", "structure": {"cell": {"a": 4.236, "c": 6.552}, "sites": [["Ti", "1a", 0, 0, 0], ["Ti", "1b", 0, 0, 0.5], ["Ti", "1c", 0.5, 0.5, 0], ["Cu", "4i", 0, 0.5, 0.2506], ["In", "1d", 0.5, 0.5, 0.5]], "relaxed_in": "r²SCAN", "starting_structure": "a calculated one from the Alexandria database"}, "ground_state": {"method": "r²SCAN", "program": "dft", "energy_above_hull_meV_per_atom": 92, "magnetic_order": "ferromagnetic", "kind_of_order_is_decided_in_this_method": false}, "notes_on_the_results": {"notes": ["The anisotropy is not settled, since the spins' response to spin–orbit coupling could not be solved.", "The remaining notes are on the crystal's structure and ground state.", "The magnetic order is undecided, since the lowest states are too close to rank with confidence."]}, "run_times": {"this_calculation": ["r²SCAN single point with force-theorem magnetic anisotropy, stopped by an error (8 atoms, 432 k-points, spin-polarised): 47 s on 16 vCPUs (Intel Xeon)."]}}